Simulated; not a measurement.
{"material": "amorphous SiO₂/largely crystalline HfO₂ with an oxide layer of 50% Al and 50% Y", "family": "dipole layers between amorphous silica and largely crystalline hafnia", "design": {"dopant": "Y", "codopant": "Al", "share": 50}, "added_cations_1e14_per_cm2": {"Al": 3.63, "Y": 3.63}, "method": "Learned potentials made this structure. NEP89 quenched the two films, and PET-MAD relaxed them, and then, with every mass set to 25 u, melted the middle of the stack at 5000 K, held it at 3200 K for 4.5 ps, cooled it to 1400 K in 9 ps and then to 100 K, and relaxed it. r²SCAN at 500 eV (PAW, Γ point, dipole correction) then relaxed it for up to 12 steps, towards 0.12 eV/Å. Atoms tagged 0 stayed where the potentials put them, and those tagged 2 moved as one body. The undoped stacks' and crystalline oxides' values were calculated beforehand in the DFT code, with the same PAW files. A threshold shift is the vacuum step of a blank, which is the same stack with a layer of HfO₂, less this stack's.", "check_against_measurements": "This method missed its check: for six elements, differences between mean shifts were 0.32 V off, where 0.25 was allowed and predicting no change gives 0.44. That supports a large change's direction, and not its size. The other quantities are unchecked. Measured with Al alone, in other stacks: +40 mV for each 10¹⁴/cm² (Suarez-Segovia et al., IEEE Electron Device Letters), and +0.12 V for 0.56 nm of its oxide (Zheng et al., IEEE Transactions on Electron Devices, 2022). Measured with Y alone, in other stacks: −0.14 V for 0.1 nm of its oxide, and −0.22 V for 0.7 nm (Zheng et al., IEEE Transactions on Electron Devices, 2022).", "limits": "There is no silicon channel, gate metal or fixed charge, and the layer was put at the interface by hand. The potentials have no explicit long-range electrostatics. PET-MAD's energies favour large dipoles more than r²SCAN's do, so it probably exaggerates differences between layers. The slab's free faces can set its gap. The melt's height is fixed by an assumed volume for each oxide, which the added thickness mostly repeats.", "note": "This is one small glass. Its step scatters from glass to glass by 0.6 to 1.2 V, depending on the layer, so only the mean of many is a prediction. A state's shares are as the DFT code divides it among the atoms, and another division would give other shares.", "zero_of_the_shifts": "The blank only adds HfO₂ to HfO₂, which should shift nothing, yet its vacuum step lies 0.26 ± 0.05 V from that of the stack with no layer, for an unknown cause. So the zero of these shifts is unsure by about that much, and those from the blank were mostly more negative than the measured ones. This layer's mean shift is negative from the blank and positive from the stack with no layer, so the calculation doesn't show which way it moves a threshold.", "threshold_shift_of_all_cells_V": {"mean": -0.181, "standard_error": 0.07, "cells": 128, "mean_from_the_stack_with_no_layer": 0.084}, "r2SCAN": {"vacuum_step_hafnia_less_silica_eV": -1.288, "slab_gap_eV": 4.275, "highest_filled_state_shares": {"Si": 0.01, "O": 0.95, "Hf": 0.0, "Y": 0.02, "Al": 0.02}, "lowest_empty_state_shares": {"Si": 0.0, "O": 0.4, "Hf": 0.6, "Y": 0.0, "Al": 0.0}, "threshold_shift_V": 0.021, "largest_force_left_eV_per_angstrom": 0.085, "dopants": {"Al": {"effective_coordination_number": 3.93, "oxygen_bond_angstrom": 1.756, "share_of_its_oxygens_on_Si": 0.69, "share_of_its_oxygens_on_Hf": 0.25}, "Y": {"effective_coordination_number": 4.58, "oxygen_bond_angstrom": 2.222, "share_of_its_oxygens_on_Si": 0.65, "share_of_its_oxygens_on_Hf": 0.4}}, "Si_O_Si_bridges": 38, "oxygens_on_one_Si": 20, "O_O_bonds": 0}, "structure_from_the_learned_potentials": {"cell_angstrom": [10.5, 10.5, 29.0], "elements": "Si O Si O O O O O O Si O O Si O O O Si O O O Si O O O Si O O O O O Si O Si Si Si Si Si Si O O O O O Si Si O O O Si O O Si O Si Si O O Si O Si O O O O Si O O O O O Si O O O O Hf O O O O Hf O O Hf O Hf Hf O O O O O Hf O Hf O Hf O Hf Hf Hf O Hf O Hf O Hf O Hf O O Hf O O Hf O Hf O O O O O O Hf Hf Hf Hf O O O O Hf O O O O O O O O O Hf O O Y O Al Al O Al O O O Y O Y O Al O Y O O O O", "tags": "11010110011110111000000011111010111100011100100100101001100110111001000112222112122212121111211211121212221122211211221112111221122222221111221211111111111111111111", "positions_angstrom": [[5.321, 3.55, 11.542], [8.411, 10.393, 12.131], [9.562, 9.841, 6.564], [8.79, 7.822, 12.65], [8.583, 8.67, 5.956], [6.656, 4.146, 12.168], [1.647, 1.53, 12.362], [3.155, 3.699, 8.12], [9.185, 4.072, 5.86], [9.01, 5.926, 16.858], [2.016, 8.233, 10.155], [2.804, 9.0, 13.045], [7.643, 7.932, 9.791], [2.905, 9.26, 7.852], [4.467, 7.254, 11.476], [1.902, 0.349, 9.953], [2.7, 9.498, 9.484], [1.441, 1.63, 7.555], [7.373, 2.01, 6.039], [2.531, 6.176, 7.57], [7.741, 3.559, 6.491], [5.068, 5.57, 7.849], [2.299, 7.861, 5.629], [6.284, 1.317, 8.311], [2.935, 8.362, 14.606], [8.442, 2.229, 12.926], [9.014, 8.732, 10.16], [1.447, 2.872, 9.901], [10.081, 1.376, 10.839], [8.574, 0.166, 7.581], [5.074, 8.727, 11.23], [7.752, 3.458, 8.146], [3.47, 5.957, 11.439], [6.794, 2.603, 9.193], [1.171, 1.527, 10.773], [8.649, 1.436, 11.528], [7.122, 0.737, 7.054], [2.515, 6.272, 5.952], [0.587, 4.054, 7.575], [3.24, 9.72, 15.488], [4.084, 9.724, 10.402], [3.266, 5.633, 9.896], [2.121, 0.061, 5.651], [1.067, 1.28, 5.986], [7.897, 6.471, 12.309], [4.037, 5.784, 5.475], [10.129, 0.573, 5.652], [0.344, 9.182, 12.091], [3.575, 5.255, 8.404], [0.416, 9.106, 7.076], [4.932, 2.072, 12.022], [7.108, 8.424, 6.655], [4.318, 7.478, 14.704], [5.492, 5.781, 6.289], [1.964, 9.177, 6.526], [6.43, 8.769, 10.415], [2.064, 6.421, 12.169], [1.657, 3.068, 8.292], [7.347, 8.009, 8.215], [1.221, 2.078, 13.973], [7.701, 6.531, 10.654], [6.373, 9.893, 6.496], [10.04, 5.526, 15.753], [9.63, 7.058, 17.954], [9.319, 9.042, 11.731], [0.985, 2.749, 5.277], [1.237, 5.369, 5.404], [7.649, 1.937, 10.4], [6.233, 7.219, 6.023], [6.572, 4.59, 5.963], [0.334, 4.105, 5.974], [8.884, 5.279, 12.892], [6.872, 8.932, 14.98], [2.366, 8.201, 21.902], [0.603, 3.267, 23.717], [4.115, 7.087, 22.189], [5.861, 5.681, 21.703], [0.544, 9.72, 19.587], [2.44, 1.561, 17.969], [7.619, 0.46, 23.654], [6.042, 0.121, 19.331], [4.111, 3.271, 23.716], [0.61, 0.458, 23.66], [4.109, 1.836, 22.191], [4.119, 4.597, 12.008], [0.615, 7.084, 22.196], [9.429, 5.795, 19.611], [7.607, 3.27, 23.713], [7.607, 1.444, 20.038], [2.416, 4.079, 18.112], [0.477, 4.423, 19.664], [7.664, 6.735, 16.426], [9.357, 4.42, 23.291], [0.708, 1.72, 20.044], [5.737, 5.563, 19.544], [2.353, 0.424, 21.706], [9.349, 0.486, 19.533], [2.542, 9.379, 18.023], [3.924, 1.083, 16.109], [2.357, 4.419, 23.291], [2.536, 0.22, 19.576], [5.859, 2.952, 21.896], [0.794, 8.304, 18.185], [4.108, 5.711, 23.657], [0.605, 1.834, 22.189], [4.121, 8.519, 23.717], [7.697, 8.836, 16.821], [8.8, 4.74, 17.976], [5.86, 4.421, 23.285], [7.615, 8.52, 23.715], [5.866, 8.204, 21.894], [4.138, 8.07, 18.314], [0.622, 6.971, 20.029], [9.358, 5.68, 21.71], [2.335, 5.539, 19.561], [4.346, 3.114, 16.441], [9.368, 9.672, 23.286], [9.368, 8.202, 21.902], [4.051, 4.433, 19.96], [5.893, 9.046, 17.752], [10.131, 9.339, 16.857], [0.62, 8.517, 23.723], [4.105, 6.948, 20.044], [4.203, 2.978, 18.502], [0.837, 2.867, 18.427], [7.61, 1.836, 22.185], [5.868, 9.669, 23.286], [6.025, 3.95, 18.387], [4.312, 9.584, 19.765], [5.862, 0.427, 21.703], [7.606, 5.712, 23.663], [7.615, 7.087, 22.19], [4.112, 0.46, 23.659], [2.356, 2.948, 21.906], [9.364, 0.427, 21.699], [2.351, 5.676, 21.707], [5.2, 6.384, 17.788], [5.19, 1.114, 17.851], [2.348, 6.904, 18.064], [7.994, 9.726, 18.81], [0.609, 5.709, 23.668], [2.366, 9.67, 23.291], [8.179, 0.259, 16.052], [9.357, 2.954, 21.897], [5.91, 4.682, 16.259], [7.266, 3.748, 14.992], [1.753, 8.202, 11.87], [5.795, 8.007, 13.955], [0.153, 1.186, 14.828], [7.846, 3.868, 13.382], [9.953, 1.516, 17.749], [7.559, 6.505, 20.02], [6.581, 6.664, 13.201], [3.805, 0.59, 12.97], [2.679, 1.739, 14.613], [7.229, 0.516, 14.177], [5.446, 9.347, 12.714], [9.908, 0.498, 16.254], [5.607, 3.462, 9.891], [0.538, 5.712, 13.922], [4.039, 1.641, 20.088], [5.243, 0.94, 14.69], [1.636, 7.45, 14.837], [0.884, 3.618, 13.847]]}, "structure_after_r2SCAN": {"cell_angstrom": [10.5, 10.5, 29.0], "elements": "Si O Si O O O O O O Si O O Si O O O Si O O O Si O O O Si O O O O O Si O Si Si Si Si Si Si O O O O O Si Si O O O Si O O Si O Si Si O O Si O Si O O O O Si O O O O O Si O O O O Hf O O O O Hf O O Hf O Hf Hf O O O O O Hf O Hf O Hf O Hf Hf Hf O Hf O Hf O Hf O Hf O O Hf O O Hf O Hf O O O O O O Hf Hf Hf Hf O O O O Hf O O O O O O O O O Hf O O Y O Al Al O Al O O O Y O Y O Al O Y O O O O", "tags": "11010110011110111000000011111010111100011100100100101001100110111001000112222112122212121111211211121212221122211211221112111221122222221111221211111111111111111111", "positions_angstrom": [[5.388, 3.573, 11.508], [8.463, 10.351, 12.053], [9.562, 9.841, 6.564], [8.891, 7.778, 12.587], [8.583, 8.67, 5.956], [6.754, 4.108, 12.121], [1.676, 1.549, 12.293], [3.155, 3.699, 8.12], [9.185, 4.072, 5.86], [9.12, 5.94, 16.712], [2.074, 8.251, 10.131], [2.898, 9.029, 12.952], [7.712, 7.922, 9.768], [2.905, 9.26, 7.852], [4.572, 7.271, 11.384], [2.007, 0.376, 9.935], [2.766, 9.509, 9.468], [1.441, 1.63, 7.555], [7.373, 2.01, 6.039], [2.531, 6.176, 7.57], [7.741, 3.559, 6.491], [5.068, 5.57, 7.849], [2.299, 7.861, 5.629], [6.284, 1.317, 8.311], [3.025, 8.418, 14.518], [8.555, 2.197, 12.836], [9.117, 8.678, 10.105], [1.428, 2.896, 9.893], [10.122, 1.274, 10.718], [8.574, 0.166, 7.581], [5.168, 8.754, 11.182], [7.752, 3.458, 8.146], [3.564, 5.99, 11.413], [6.805, 2.599, 9.181], [1.202, 1.519, 10.72], [8.71, 1.387, 11.444], [7.122, 0.737, 7.054], [2.515, 6.272, 5.952], [0.587, 4.054, 7.575], [3.352, 9.796, 15.351], [4.179, 9.723, 10.327], [3.28, 5.616, 9.898], [2.121, 0.061, 5.651], [1.067, 1.28, 5.986], [7.966, 6.446, 12.256], [4.037, 5.784, 5.475], [10.129, 0.573, 5.652], [0.409, 9.192, 12.063], [3.575, 5.255, 8.404], [0.416, 9.106, 7.076], [4.956, 2.098, 11.934], [7.108, 8.424, 6.655], [4.4, 7.522, 14.631], [5.492, 5.781, 6.289], [1.964, 9.177, 6.526], [6.559, 8.81, 10.43], [2.169, 6.463, 12.147], [1.657, 3.068, 8.292], [7.347, 8.009, 8.215], [1.29, 2.144, 13.865], [7.744, 6.511, 10.607], [6.373, 9.893, 6.496], [10.163, 5.508, 15.632], [9.756, 7.112, 17.753], [9.395, 9.015, 11.676], [0.985, 2.749, 5.277], [1.237, 5.369, 5.404], [7.678, 1.912, 10.361], [6.233, 7.219, 6.023], [6.572, 4.59, 5.963], [0.334, 4.105, 5.974], [8.97, 5.261, 12.804], [6.986, 8.949, 14.883], [2.494, 8.319, 21.706], [0.731, 3.386, 23.521], [4.243, 7.205, 21.992], [5.989, 5.799, 21.507], [0.65, 9.83, 19.393], [2.549, 1.667, 17.773], [7.748, 0.579, 23.458], [6.156, 0.214, 19.161], [4.239, 3.39, 23.519], [0.738, 0.577, 23.464], [4.237, 1.954, 21.994], [4.237, 4.656, 12.007], [0.743, 7.202, 21.999], [9.572, 5.883, 19.44], [7.735, 3.388, 23.517], [7.724, 1.563, 19.846], [2.549, 4.175, 17.942], [0.63, 4.525, 19.497], [7.767, 6.731, 16.284], [9.486, 4.538, 23.094], [0.838, 1.843, 19.845], [5.872, 5.694, 19.342], [2.482, 0.542, 21.509], [9.462, 0.598, 19.352], [2.64, 9.487, 17.844], [4.015, 1.185, 15.995], [2.485, 4.537, 23.094], [2.64, 0.334, 19.386], [5.987, 3.07, 21.699], [0.908, 8.4, 18.009], [4.236, 5.829, 23.46], [0.733, 1.952, 21.992], [4.25, 8.638, 23.521], [7.846, 8.877, 16.708], [8.959, 4.771, 17.854], [5.988, 4.539, 23.088], [7.743, 8.638, 23.519], [5.994, 8.322, 21.697], [4.249, 8.185, 18.121], [0.743, 7.089, 19.832], [9.486, 5.798, 21.513], [2.471, 5.642, 19.368], [4.468, 3.214, 16.274], [9.496, 9.79, 23.09], [9.497, 8.32, 21.706], [4.193, 4.558, 19.776], [6.033, 9.129, 17.616], [10.197, 9.405, 16.691], [0.748, 8.635, 23.526], [4.236, 7.07, 19.85], [4.348, 3.103, 18.329], [0.945, 2.986, 18.223], [7.739, 1.954, 21.988], [5.996, 9.787, 23.089], [6.161, 4.076, 18.205], [4.412, 9.699, 19.576], [5.991, 0.545, 21.507], [7.734, 5.831, 23.466], [7.743, 7.205, 21.993], [4.24, 0.579, 23.462], [2.484, 3.066, 21.709], [9.492, 0.545, 21.502], [2.48, 5.794, 21.511], [5.299, 6.489, 17.594], [5.314, 1.213, 17.682], [2.463, 7.002, 17.873], [8.126, 9.801, 18.683], [0.737, 5.827, 23.471], [2.495, 9.788, 23.094], [8.244, 0.314, 15.949], [9.485, 3.072, 21.701], [6.014, 4.789, 16.057], [7.403, 3.759, 14.906], [1.821, 8.223, 11.835], [5.888, 8.028, 13.892], [0.22, 1.255, 14.703], [7.979, 3.834, 13.3], [10.066, 1.6, 17.578], [7.697, 6.622, 19.82], [6.661, 6.66, 13.16], [3.855, 0.619, 12.898], [2.748, 1.828, 14.511], [7.282, 0.536, 14.083], [5.513, 9.368, 12.67], [9.97, 0.572, 16.112], [5.646, 3.501, 9.859], [0.622, 5.773, 13.816], [4.16, 1.753, 19.895], [5.312, 1.005, 14.556], [1.71, 7.537, 14.765], [0.95, 3.68, 13.714]]}, "run_times": ["melt and quench of 2 cells with the learned potential PET-MAD, 64 runs (164 atoms): 1,967 to 5,320 s each on 4 vCPUs (AMD EPYC, Intel Xeon).", "r²SCAN relaxation, 128 runs (164 atoms): 101 to 835 s each on 16 vCPUs (AMD EPYC, Intel Xeon).", "HSE06 single point, 4 runs (164 atoms): 487 to 615 s each on 16 vCPUs (AMD EPYC)."]}